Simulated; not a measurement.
{"formula": "Zn2Sn2As3P", "space_group": "C2", "property": "point defect", "of": {"defect": "Sb on Sn's site"}, "method": {"name": "r²SCAN+rVV10 supercell at one k-point, searched from several starting structures in PBEsol, corrected for its size, and set against HSE06's band edges", "program": "VASP 6.6.1, with our DFT code for the band edges and the permittivity, and pydefect 0.10.1 for the correction", "known_error": "Twenty donors' levels were 0.15 eV from measured ones on average, but the seven deeper than 0.1 eV were 0.4 off and the worst 1.4; formation energies were 0.5 eV off for Schottky and Frenkel pairs, nearly all in halides, and a like calculation of neutral oxygen vacancies was 0.8 eV off."}, "notes": ["Charges from +1 to −1 were calculated, in a supercell of 48 atoms whose images lie 10.8 Å apart. There, at one mean-value k-point, away from Γ, VASP relaxed nine defect structures with PBEsol, and then, with r²SCAN+rVV10, the best at each charge that the defect held. A relaxation stops, often at its first step in the second functional, once it is predicted to gain under 4 meV more in the first or 8 meV in the second, and that gain is counted. One that runs out of steps may have up to 50 meV left. The size correction (after Kumagai and Oba) uses a static permittivity of 14.5 to 15.1 by axis.", "Only the nearest neighbours are listed, so longer bonds may be left out."], "caution": "The crystal's structure or ground state is in some doubt; see the notes after the results.", "structure": {"cell": {"a": 12.968, "b": 5.792, "c": 5.775, "beta": 116.44}, "sites": [["Zn", "4c", 0.1206, 0, 0.8604], ["Sn", "4c", 0.1244, 0.4877, 0.3776], ["As", "2a", 0, 0.7662, 0], ["As", "4c", 0.2499, 0.7416, 0.7769], ["P", "2b", 0, 0.2252, 0.5]], "relaxed_in": "r²SCAN+rVV10", "starting_structure": "a calculated one from the Open Quantum Materials Database"}, "values": {"host_band_gap_eV": 0.97, "stable_charges": [1, 0], "transition_levels": [{"charges": "+1/0", "above_valence_band_eV": 0.93, "below_conduction_band_eV": 0.04}], "formation_energy_with_fermi_level_at_valence_band_top_eV": {"+1": 0.43, "0": 1.35, "-1": 2.63}, "formation_energy_with_fermi_level_in_mid_gap_eV": 0.91, "growth_for_these_energies": {"favours_the_defect": "most", "chemical_potentials_from_elements_at_0_K_eV": {"Sb": 0.0, "Sn": -0.13}, "in_equilibrium_with": ["elemental Sb", "solid ZnSnAs₂ from the Materials Project", "solid ZnP₂ from the Materials Project"]}, "unpaired_electrons": {"+1": 0, "0": 1}}, "ground_state": {"method": "r²SCAN+rVV10", "program": "our DFT code", "energy_above_hull_meV_per_atom": 2, "magnetic_order": "none"}, "notes_on_the_results": {"notes": ["Aligned by the mean electrostatic potential, HSE06's valence-band top lies 0.19 eV below r²SCAN+rVV10's, and its conduction-band bottom 0.21 eV above r²SCAN+rVV10's, whose gap is 0.57 eV with the supercell's settings. These values leave out spin–orbit coupling, which narrows the ground state's gap by 0.07 eV. Unless it is said below, a deep level stays put while those edges move, so its depth changes by that edge's shift.", "No negative state was found to be stable in the gap (though the crossing (0/−1) lies only 0.31 eV inside the conduction band).", "At a charge of +1, it has 1 P at 2.53 Å and 3 As at 2.62 Å, where Sn had 1 P at 2.54 Å and 3 As at 2.61 Å. At a charge of 0, with one unpaired electron and 80% of the atoms' spin on one P, three As and one Sb, it has 1 P at 2.62 Å and 3 As at 2.69 Å, where Sn had 1 P at 2.54 Å and 3 As at 2.61 Å.", "These energies put the crystal 2 meV per atom above its competing phases of other formulas, which is within the functional's error, so it is taken as level with them, which narrows the chemical potentials' range or fixes them.", "The remaining notes are on the crystal's structure and ground state.", "At its size, the gap in r²SCAN+rVV10 is typically 20 to 40% too narrow, by our tests, and can be under half the real one."]}, "run_times": {"this_property": ["Our DFT code, r²SCAN single point, 2 runs (8 atoms): 11 s (48 k-points) and 22 s (200 k-points) on 4 vCPUs (AMD EPYC).", "Our DFT code, r²SCAN single point with band energies (8 atoms, 135 k-points, bands at 172 k-points): 15 s on 16 vCPUs (AMD EPYC).", "Our DFT code, r²SCAN single point with band energies, 2 runs (8 atoms): 12 s (5×5×5 k-mesh, bands at 4 k-points) and 19 s (135 k-points, bands at 5 k-points) on 4 vCPUs (AMD EPYC).", "Our DFT code, HSE06 single point with band energies (8 atoms, 75 k-points, bands at 3 k-points): 1.9 min on 16 vCPUs (AMD EPYC).", "Our DFT code, r²SCAN DFPT Γ-point phonons, permittivity and Born charges with their ground state (8 atoms, 200 k-points, further k-points of its own for the field's response): 3.7 min on 16 vCPUs (AMD EPYC).", "pydefect, finite-size charge corrections, 8 runs: 2 to 4 s each on 4 vCPUs, summing to 23 s.", "Its runs, timed or not, include those on the perfect crystal, and any on an element, but not those behind its hull of competing phases."]}}